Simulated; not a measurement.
{"formula": "In3GaP4", "space_group": "P-43m", "property": "point defect", "of": {"defect": "Si on Ga's site"}, "method": {"name": "r²SCAN supercell at one k-point, searched from several starting structures in PBEsol, corrected for its size, and set against HSE06's band edges", "program": "VASP 6.6.1, with our DFT code for the band edges and the permittivity, and pydefect 0.10.1 for the correction", "known_error": "Twenty donors' levels were 0.15 eV from measured ones on average, but the seven deeper than 0.1 eV were 0.4 off and the worst 1.4; formation energies were 0.5 eV off for Schottky and Frenkel pairs, nearly all in halides, and a like calculation of neutral oxygen vacancies was 0.8 eV off."}, "notes": ["Charges from +1 to −1 were calculated, in a supercell of 48 atoms whose images lie 10.0 Å apart. There, at one mean-value k-point, away from Γ, VASP relaxed nine defect structures with PBEsol, and then, with r²SCAN, the best at each charge that the defect held. A relaxation stops, often at its first step in the second functional, once it is predicted to gain under 4 meV more in the first or 8 meV in the second, and that gain is counted. One that runs out of steps may have up to 50 meV left. The size correction (after Kumagai and Oba) uses a static permittivity of 12.5.", "A DX centre isn't ruled out, since the search has missed that deep state of charge −1 in other such donors. Only the nearest neighbours are listed, so longer bonds may be left out.", "The remaining notes are on the crystal's structure and ground state.", "The gap in r²SCAN is typically 20 to 30% too narrow, by our tests."], "caution": "Some of these results are doubtful; see the notes after them.", "structure": {"cell": {"a": 5.792}, "sites": [["In", "3c", 0, 0.5, 0.5], ["Ga", "1a", 0, 0, 0], ["P", "4e", 0.2388, 0.2388, 0.2388]], "relaxed_in": "r²SCAN", "starting_structure": "a calculated one from the Alexandria database"}, "values": {"host_band_gap_eV": 1.57, "stable_charges": [1, 0], "transition_levels": [{"charges": "+1/0", "above_valence_band_eV": 1.56, "below_conduction_band_eV": 0.01, "kind": "shallow donor"}], "formation_energy_with_fermi_level_at_valence_band_top_eV": {"+1": -0.76, "0": 0.8}, "formation_energy_with_fermi_level_in_mid_gap_eV": 0.03, "growth_for_these_energies": {"favours_the_defect": "most", "chemical_potentials_from_elements_at_0_K_eV": {"Si": 0.0, "Ga": -0.69}, "in_equilibrium_with": ["the phases into which the crystal would decompose, in its place", "solid InP from the Materials Project", "solid SiP from the Materials Project"]}}, "ground_state": {"method": "r²SCAN", "program": "our DFT code", "energy_above_hull_meV_per_atom": 19, "magnetic_order": "none"}, "notes_on_the_results": {"notes": ["Aligned by the mean electrostatic potential, HSE06's valence-band top lies 0.24 eV below r²SCAN's, and its conduction-band bottom 0.11 eV above r²SCAN's, whose gap is 1.22 eV with the supercell's settings. Unless it is said below, a deep level stays put while those edges move, so its depth changes by that edge's shift.", "The level (+1/0) is shallow: no deeper state of its electron was found by a search that began in PBEsol, and a hydrogen-like model with a calculated band mass of 0.11 free-electron masses binds it by under 0.01 eV.", "At a charge of +1, it has 4 P at 2.30 Å, where Ga had 4 P at 2.40 Å.", "These energies put the crystal 19 meV per atom above its competing phases of other formulas, which is within the functional's error, so it is taken as level with them, which narrows the chemical potentials' range or fixes them.", "With the Fermi level at the valence-band top, the formation energy is 3.49 eV at a charge of −1. By these runs that charge is never stable, and in a larger cell the defect may not keep it.", "With the Fermi level less than 0.76 eV above the valence-band top its energy is below zero, so it would form until it had pushed the Fermi level back."]}, "run_times": {"this_property": ["Our DFT code, r²SCAN single point (8 atoms, 54 k-points): 4 s on 4 vCPUs (Intel Xeon 6975P-C).", "Our DFT code, HSE06 single point with band energies (8 atoms, 5×5×5 k-mesh, bands at 2 k-points): 37 s on 16 vCPUs (AMD EPYC).", "Our DFT code, r²SCAN single point with band energies (8 atoms, 5×5×5 k-mesh, bands at 4 k-points): 7 s on 4 vCPUs (AMD EPYC).", "Our DFT code, r²SCAN DFPT Γ-point phonons, permittivity and Born charges with their ground state (8 atoms, 108 k-points, 500-point k-mesh for the density and further k-points of its own for the field's response): 28 s on 16 vCPUs (AMD EPYC).", "pydefect, finite-size charge corrections, 8 runs: 2 s each on 4 vCPUs (AMD EPYC), summing to 16 s.", "Its runs, timed or not, include those on the perfect crystal, and any on an element, but not those behind its hull of competing phases."]}}